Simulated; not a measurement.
{"material": "amorphous SiO₂/largely crystalline HfO₂ with an oxide layer of 50% Ce and 50% Te", "family": "dipole layers between amorphous silica and largely crystalline hafnia", "design": {"dopant": "Ce", "codopant": "Te", "share": 50}, "added_cations_1e14_per_cm2": {"Ce": 3.63, "Te": 3.63}, "method": "Learned potentials made this structure. NEP89 quenched the two films, and PET-MAD relaxed them, and then, with every mass set to 25 u, melted the middle of the stack at 5000 K, held it at 3200 K for 4.5 ps, cooled it to 1400 K in 9 ps and then to 100 K, and relaxed it. r²SCAN at 500 eV (PAW, Γ point, dipole correction) then relaxed it for up to 12 steps, towards 0.12 eV/Å. Atoms tagged 0 stayed where the potentials put them, and those tagged 2 moved as one body. The undoped stacks' and crystalline oxides' values were calculated beforehand in the DFT code, with the same PAW files. A threshold shift is the vacuum step of a blank, which is the same stack with a layer of HfO₂, less this stack's.", "check_against_measurements": "This method missed its check: for six elements, differences between mean shifts were 0.32 V off, where 0.25 was allowed and predicting no change gives 0.44. That supports a large change's direction, and not its size. The other quantities are unchecked. No measured shift was compared for Ce. No measured shift was compared for Te.", "limits": "There is no silicon channel, gate metal or fixed charge, and the layer was put at the interface by hand. The potentials have no explicit long-range electrostatics. PET-MAD's energies favour large dipoles more than r²SCAN's do, so it probably exaggerates differences between layers. The slab's free faces can set its gap. The melt's height is fixed by an assumed volume for each oxide, which the added thickness mostly repeats.", "note": "This is one small glass. Its step scatters from glass to glass by 0.6 to 1.2 V, depending on the layer, so only the mean of many is a prediction. A state's shares are as the DFT code divides it among the atoms, and another division would give other shares.", "zero_of_the_shifts": "The blank only adds HfO₂ to HfO₂, which should shift nothing, yet its vacuum step lies 0.26 ± 0.05 V from that of the stack with no layer, for an unknown cause. So the zero of these shifts is unsure by about that much, and those from the blank were mostly more negative than the measured ones.", "threshold_shift_of_all_cells_V": {"mean": -0.607, "standard_error": 0.07, "cells": 121, "mean_from_the_stack_with_no_layer": -0.352}, "r2SCAN": {"vacuum_step_hafnia_less_silica_eV": -0.533, "slab_gap_eV": 0.825, "highest_filled_state_shares": {"Si": 0.0, "O": 0.88, "Hf": 0.03, "Ce": 0.07, "Te": 0.01}, "lowest_empty_state_shares": {"Si": 0.0, "O": 0.04, "Hf": 0.0, "Ce": 0.96, "Te": 0.0}, "threshold_shift_V": -1.868, "largest_force_left_eV_per_angstrom": 0.879, "dopants": {"Ce": {"effective_coordination_number": 3.72, "oxygen_bond_angstrom": 2.143, "share_of_its_oxygens_on_Si": 0.43, "share_of_its_oxygens_on_Hf": 0.07}, "Te": {"effective_coordination_number": 3.1, "oxygen_bond_angstrom": 1.893, "share_of_its_oxygens_on_Si": 0.38, "share_of_its_oxygens_on_Hf": 0.31}}, "Si_O_Si_bridges": 41, "oxygens_on_one_Si": 14, "O_O_bonds": 0}, "structure_from_the_learned_potentials": {"cell_angstrom": [10.5, 10.5, 30.0], "elements": "Si O O O O O Si Si Si O O Si O O O O Si O Si O O Si Si O O O Si O O Si O O Si Si O Si O Si O O Si Si Si O O O O O Si O O O O O O O O O Si O O O Si O Si O Si O O O Si O Hf Hf Hf O O O O O O O O O O O O Hf Hf Hf O O Hf Hf Hf O Hf Hf O Hf Hf O O O O O Hf O O O Hf Hf O Hf O O O Hf O Hf O O O O O O O O Hf O O O O O O Hf Hf Hf O Hf O O O O O O O O Ce O Ce Te Te Te Ce Ce O O O O O O O O Te O O O", "tags": "111000101110100101011000000101000111100011001001010100101011011010010101222211222112211111121122212121211122111121112212211112222212212122211122111111111111111111111111", "positions_angstrom": [[7.597, 5.16, 11.021], [8.926, 5.31, 9.988], [4.466, 10.08, 10.057], [1.648, 9.165, 5.689], [3.771, 7.743, 5.312], [7.476, 1.032, 5.952], [4.038, 3.261, 12.744], [8.667, 5.42, 8.366], [0.677, 2.937, 17.691], [0.932, 1.902, 12.266], [6.695, 3.992, 10.373], [5.131, 8.196, 6.098], [8.872, 1.12, 12.269], [7.151, 5.95, 8.246], [3.136, 3.356, 7.255], [1.705, 3.294, 16.498], [9.757, 3.975, 6.343], [7.861, 4.656, 12.54], [4.71, 3.02, 7.227], [4.953, 0.161, 14.895], [1.851, 4.435, 9.338], [0.182, 9.459, 6.305], [2.316, 7.725, 6.008], [6.136, 0.165, 7.975], [9.752, 8.157, 5.968], [8.655, 4.036, 7.532], [6.038, 0.501, 6.415], [0.33, 9.787, 12.526], [9.465, 2.635, 5.538], [1.151, 3.477, 12.69], [4.958, 1.707, 6.289], [1.26, 6.576, 5.589], [10.224, 6.617, 6.153], [3.995, 8.826, 10.986], [7.031, 6.66, 11.102], [5.756, 2.677, 10.223], [3.496, 2.199, 13.796], [5.891, 5.716, 7.257], [1.317, 1.88, 8.556], [0.708, 3.971, 7.06], [6.004, 10.378, 9.537], [6.84, 3.911, 13.65], [0.189, 0.71, 8.715], [9.818, 6.382, 7.725], [5.252, 8.39, 11.898], [0.458, 9.828, 7.881], [9.933, 0.17, 5.59], [6.531, 1.238, 10.287], [9.016, 1.282, 6.306], [2.657, 4.059, 12.286], [6.062, 6.858, 6.083], [10.44, 0.457, 10.261], [9.345, 1.273, 7.926], [4.539, 5.926, 8.148], [3.575, 7.568, 10.002], [2.402, 7.455, 7.618], [7.805, 8.941, 12.415], [9.585, 5.311, 5.415], [10.368, 0.731, 11.852], [0.804, 3.902, 14.201], [4.741, 8.423, 7.669], [1.033, 7.001, 19.13], [1.156, 8.499, 11.906], [5.104, 2.772, 8.771], [6.815, 8.246, 11.386], [5.697, 9.625, 5.592], [1.774, 3.389, 8.125], [4.646, 2.63, 11.376], [5.662, 4.224, 6.657], [2.719, 9.131, 11.943], [3.788, 7.325, 8.425], [6.87, 9.074, 9.96], [4.51, 4.491, 24.249], [8.01, 9.743, 24.267], [6.26, 1.826, 23.152], [8.01, 0.711, 22.874], [2.832, 7.324, 21.018], [7.029, 2.344, 13.796], [6.262, 8.449, 24.636], [4.511, 3.238, 22.664], [8.014, 8.493, 22.682], [10.005, 1.922, 17.359], [2.758, 9.8, 20.735], [6.258, 5.638, 24.681], [6.257, 0.392, 24.688], [1.114, 10.066, 18.869], [8.234, 10.471, 14.715], [2.951, 6.131, 19.321], [4.545, 8.752, 20.585], [6.235, 6.305, 19.088], [6.274, 7.305, 20.976], [4.51, 0.71, 22.867], [9.704, 5.974, 19.288], [0.94, 3.324, 20.563], [4.51, 9.745, 24.264], [1.01, 0.712, 22.868], [1.01, 4.492, 24.254], [8.196, 3.2, 20.559], [4.513, 8.49, 22.68], [6.281, 0.751, 19.325], [8.009, 4.491, 24.252], [2.559, 4.537, 20.481], [2.76, 0.395, 24.685], [0.309, 4.246, 18.617], [7.731, 4.67, 19.187], [4.595, 10.048, 19.028], [2.762, 7.081, 23.161], [9.757, 3.199, 24.627], [7.474, 4.67, 14.948], [1.536, 2.217, 18.887], [4.328, 3.275, 20.568], [1.001, 8.685, 20.462], [9.763, 8.451, 24.637], [8.009, 8.677, 20.538], [9.748, 9.785, 20.492], [3.256, 0.717, 16.906], [8.011, 5.966, 22.869], [9.76, 1.829, 23.156], [6.294, 0.829, 17.258], [9.762, 7.082, 23.162], [2.762, 5.64, 24.682], [6.276, 9.898, 20.931], [9.755, 7.302, 20.99], [9.208, 7.444, 14.476], [2.713, 2.002, 21.026], [2.762, 3.199, 24.619], [1.006, 3.239, 22.67], [9.761, 0.394, 24.689], [2.76, 1.828, 23.15], [8.01, 3.239, 22.667], [9.776, 4.626, 20.806], [9.76, 5.639, 24.682], [1.012, 5.964, 22.868], [4.913, 4.985, 19.779], [1.011, 8.49, 22.68], [9.57, 0.29, 18.612], [1.01, 9.746, 24.263], [6.261, 7.082, 23.16], [6.259, 3.197, 24.621], [2.86, 0.615, 19.121], [6.25, 2.339, 20.964], [8.069, 1.83, 19.153], [4.512, 5.964, 22.863], [2.76, 8.452, 24.634], [0.984, 6.085, 15.755], [3.048, 5.452, 17.444], [0.801, 0.702, 14.939], [5.259, 4.234, 13.32], [9.794, 5.64, 14.378], [9.853, 2.06, 21.016], [0.928, 5.918, 10.571], [4.899, 1.492, 16.246], [7.314, 0.379, 13.197], [7.563, 4.307, 16.963], [2.669, 0.121, 14.433], [10.163, 9.394, 15.236], [0.122, 4.431, 11.855], [9.67, 9.456, 17.172], [7.752, 9.861, 18.908], [0.984, 7.049, 12.616], [9.093, 5.382, 16.922], [1.828, 8.856, 14.876], [6.246, 5.63, 17.165], [8.088, 7.223, 19.045], [2.418, 4.9, 15.758], [4.524, 7.42, 18.966], [4.509, 2.081, 19.019], [0.801, 8.079, 10.382]]}, "structure_after_r2SCAN": {"cell_angstrom": [10.5, 10.5, 30.0], "elements": "Si O O O O O Si Si Si O O Si O O O O Si O Si O O Si Si O O O Si O O Si O O Si Si O Si O Si O O Si Si Si O O O O O Si O O O O O O O O O Si O O O Si O Si O Si O O O Si O Hf Hf Hf O O O O O O O O O O O O Hf Hf Hf O O Hf Hf Hf O Hf Hf O Hf Hf O O O O O Hf O O O Hf Hf O Hf O O O Hf O Hf O O O O O O O O Hf O O O O O O Hf Hf Hf O Hf O O O O O O O O Ce O Ce Te Te Te Ce Ce O O O O O O O O Te O O O", "tags": "111000101110100101011000000101000111100011001001010100101011011010010101222211222112211111121122212121211122111121112212211112222212212122211122111111111111111111111111", "positions_angstrom": [[7.679, 5.138, 11.022], [8.999, 5.284, 9.967], [4.568, 10.075, 10.084], [1.648, 9.165, 5.689], [3.771, 7.743, 5.312], [7.476, 1.032, 5.952], [4.396, 2.994, 12.93], [8.667, 5.42, 8.366], [1.597, 2.318, 18.038], [0.994, 1.91, 12.331], [6.734, 4.06, 10.278], [5.131, 8.196, 6.098], [8.951, 1.077, 12.243], [7.151, 5.95, 8.246], [3.136, 3.356, 7.255], [2.386, 2.884, 16.727], [9.757, 3.975, 6.343], [8.044, 4.493, 12.44], [4.71, 3.02, 7.227], [5.908, -0.146, 15.242], [1.866, 4.471, 9.318], [0.182, 9.459, 6.305], [2.316, 7.725, 6.008], [6.136, 0.165, 7.975], [9.752, 8.157, 5.968], [8.655, 4.036, 7.532], [6.038, 0.501, 6.415], [0.447, 9.827, 12.61], [9.465, 2.635, 5.538], [1.301, 3.39, 12.952], [4.958, 1.707, 6.289], [1.26, 6.576, 5.589], [10.224, 6.617, 6.153], [4.089, 8.818, 10.992], [7.184, 6.663, 11.16], [5.824, 2.716, 10.192], [4.327, 1.659, 13.802], [5.891, 5.716, 7.257], [1.317, 1.88, 8.556], [0.708, 3.971, 7.06], [6.103, 10.4, 9.56], [7.219, 3.848, 13.71], [0.189, 0.71, 8.715], [9.818, 6.382, 7.725], [5.329, 8.33, 11.897], [0.458, 9.828, 7.881], [9.933, 0.17, 5.59], [6.612, 1.289, 10.254], [9.016, 1.282, 6.306], [2.926, 3.756, 12.892], [6.062, 6.858, 6.083], [10.53, 0.459, 10.28], [9.345, 1.273, 7.926], [4.539, 5.926, 8.148], [3.595, 7.581, 10.003], [2.402, 7.455, 7.618], [7.874, 8.882, 12.567], [9.585, 5.311, 5.415], [10.467, 0.732, 11.887], [0.717, 3.782, 14.397], [4.741, 8.423, 7.669], [2.11, 6.314, 19.637], [1.288, 8.56, 12.03], [5.104, 2.772, 8.771], [6.928, 8.255, 11.464], [5.697, 9.625, 5.592], [1.774, 3.389, 8.125], [4.736, 2.718, 11.349], [5.662, 4.224, 6.657], [2.851, 9.146, 11.98], [3.788, 7.325, 8.425], [6.985, 9.119, 10.042], [5.609, 3.794, 24.696], [9.109, 9.047, 24.714], [7.359, 1.13, 23.599], [9.109, 0.015, 23.321], [3.932, 6.646, 21.479], [7.544, 2.344, 14.111], [7.36, 7.752, 25.083], [5.61, 2.541, 23.111], [9.113, 7.796, 23.128], [11.076, 1.15, 17.647], [3.825, 9.128, 21.186], [7.357, 4.942, 25.128], [7.356, -0.304, 25.135], [2.166, 9.441, 19.364], [8.749, 10.521, 14.768], [4.078, 5.476, 19.807], [5.625, 8.105, 21.03], [7.396, 5.617, 19.562], [7.38, 6.634, 21.42], [5.609, 0.014, 23.314], [10.74, 5.32, 19.919], [2.006, 2.634, 20.982], [5.608, 9.048, 24.711], [2.108, 0.015, 23.314], [2.109, 3.796, 24.701], [9.289, 2.542, 21.009], [5.611, 7.794, 23.127], [7.35, 0.126, 19.742], [9.107, 3.794, 24.699], [3.628, 3.849, 20.893], [3.859, -0.302, 25.132], [1.073, 3.538, 18.998], [8.824, 4.165, 19.948], [5.635, 9.447, 19.498], [3.86, 6.384, 23.608], [10.855, 2.502, 25.074], [7.859, 4.78, 14.929], [2.594, 1.658, 19.184], [5.41, 2.632, 21.008], [2.092, 8.013, 20.924], [10.862, 7.754, 25.084], [9.064, 8.039, 21.001], [10.825, 9.081, 20.972], [4.222, 0.112, 17.331], [9.11, 5.27, 23.316], [10.858, 1.133, 23.603], [7.265, 0.223, 17.668], [10.86, 6.385, 23.609], [3.861, 4.943, 25.129], [7.344, 9.252, 21.366], [10.818, 6.618, 21.491], [9.959, 7.724, 15.093], [3.782, 1.317, 21.421], [3.86, 2.503, 25.066], [2.104, 2.542, 23.117], [10.86, -0.302, 25.136], [3.859, 1.131, 23.597], [9.108, 2.542, 23.114], [10.952, 3.932, 21.375], [10.859, 4.943, 25.129], [2.11, 5.267, 23.315], [5.973, 4.337, 20.208], [2.109, 7.793, 23.127], [10.638, -0.331, 19.135], [2.109, 9.049, 24.71], [7.36, 6.385, 23.607], [7.358, 2.5, 25.068], [3.897, 0.003, 19.593], [7.334, 1.664, 21.384], [9.152, 1.229, 19.552], [5.61, 5.267, 23.31], [3.859, 7.755, 25.081], [2.244, 5.788, 16.064], [4.06, 4.755, 17.916], [1.816, 0.791, 15.033], [5.603, 4.034, 13.446], [10.872, 6.072, 14.784], [10.962, 1.337, 21.403], [0.959, 5.96, 10.602], [5.831, 0.962, 16.764], [7.555, 0.368, 13.438], [8.389, 4.012, 16.608], [3.483, -0.25, 14.709], [10.734, 9.877, 15.649], [0.568, 4.482, 11.929], [10.67, 9.047, 17.53], [8.828, 9.248, 19.382], [1.23, 7.093, 12.728], [9.934, 4.982, 16.788], [2.106, 8.773, 14.966], [7.221, 5.126, 17.58], [9.214, 6.63, 19.472], [3.434, 4.388, 16.223], [5.626, 6.773, 19.444], [5.558, 1.476, 19.432], [0.837, 8.091, 10.52]]}, "run_times": ["melt and quench of 2 cells with the learned potential PET-MAD, 64 runs (168 atoms): 3,313 to 7,117 s each on 4 vCPUs (AMD EPYC).", "r²SCAN relaxation, 127 runs (168 atoms): 425 to 18,325 s each on 16 vCPUs (AMD EPYC, Intel Xeon).", "HSE06 single point, 4 runs (168 atoms): 764 to 3,109 s each on 16 vCPUs (AMD EPYC, Intel Xeon)."]}